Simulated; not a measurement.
{"formula": "Y4N3", "space_group": "Pm-3m", "property": "electric field gradients and quadrupole couplings", "method": {"name": "r²SCAN", "program": "dft", "known_error": "In our tests on 74 crystals, 83 quadrupole couplings of various elements lay typically 10% from the measured ones, and within 25% four times in five, though small ones can be far off."}, "notes": ["The gradients are for atoms at rest. Vzz is the tensor's principal value of largest size. A coupling is the size of eQVzz/h, for the isotope's tabulated quadrupole moment Q (Stone, IAEA, INDC(NDS)-0833, 2021). A site's number counts its element's sites in the structure's order."], "caution": "Some of these results are doubtful; see the notes after them.", "values": {"sites": {"Y1": {"Vzz_1e21_V_per_m2": 0.0}, "Y2": {"Vzz_1e21_V_per_m2": 17.8, "asymmetry": 0.0}, "N": {"Vzz_1e21_V_per_m2": -0.87, "asymmetry": 0.0, "Vzz_axis": "along ⟨100⟩ (towards a neighbouring Y)", "isotope": "14N", "quadrupole_coupling_size_MHz": 0.429, "highest_NQR_line_MHz": 0.322}}}, "structure": {"cell": {"a": 4.899}, "sites": [["Y", "1a", 0, 0, 0], ["Y", "3c", 0, 0.5, 0.5], ["N", "3d", 0.5, 0, 0]], "relaxed_in": "r²SCAN", "starting_structure": "a calculated one from the Alexandria database"}, "ground_state": {"method": "r²SCAN", "program": "dft", "energy_above_hull_meV_per_atom": 94, "magnetic_order": "none"}, "notes_on_the_results": {"notes": ["Among the atoms of N, Vzz lies along 3 different directions.", "By Löwdin's projections, N's p orbital along the axis of Vzz holds 1.44 electrons, and the two across it 1.41 each on average. These counts move charge from anions to cations, so they compare only between sites with like neighbours, and to about 0.03 electron. In our tests an imbalance of under 0.2 electron followed the gradient poorly.", "At Y2, a coarser mesh of k-points may change the gradient by up to a quarter, or by 0.04 × 10²¹ V/m² where it is small.", "The remaining notes are on the crystal's structure and ground state.", "Another structure of this formula, one from Alexandria in space group I4/mmm, lies 25 meV per atom below the crystal."]}, "run_times": {"this_property": ["r²SCAN single point with electric field gradients, 2 runs (7 atoms): 7 s (1,458 k-points) and 11 s (3,456 k-points) on 4 vCPUs (AMD EPYC).", "r²SCAN single point (7 atoms, 686 k-points): 6 s on 4 vCPUs (AMD EPYC).", "Together these used 96 vCPU-seconds."]}}